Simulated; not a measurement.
{"formula": "PbWF5", "space_group": "C2/c", "property": "magnetic ground state among collinear orders", "method": {"name": "r²SCAN+U (U = 3 eV on W)", "program": "dft", "known_error": "On oxides and halides with a U in our tests, it told rightly whether a magnet has a net moment or is an antiferromagnet in 158 of 184, missed measured ordered moments by 0.3 μB on average, and gave an order to 10 of 11 that really have none. Its competing phases and elements may have used any of our builds. Put on one zero, their energies agreed within 0.13 meV per atom in nine of ten, but about one magnetic run in fifty ended in another state."}, "notes": ["The moments are spins alone, and a site's is that within a sphere whose radius is about 0.4 of its atom's shortest bond. That holds only a third to three quarters of a 4d or 5d ion's spin.", "A label such as F3 counts that element's sites, in the structure's order.", "The values with spin–orbit coupling rest on a further run, with no atom moved and the spins started along c. All the others leave it out.", "The gap in r²SCAN+U may be too narrow, but a U on Mo or W can also open a gap in a crystal that is really a metal.", "The magnetic orders were compared without spin–orbit coupling, which is strong on W, and can change which is lowest."], "caution": "Some of these results are doubtful; see the notes after them.", "structure": {"cell": {"a": 9.264, "b": 7.078, "c": 8.09, "beta": 111.21}, "sites": [["Pb", "4e", 0, 0.4728, 0.25], ["W", "4a", 0, 0, 0], ["F", "4e", 0, 0.0823, 0.25], ["F", "8f", 0.0278, 0.29, 0.5473], ["F", "8f", 0.2342, 0.0464, 0.1005]], "relaxed_in": "r²SCAN+U (U = 3 eV on W)", "starting_structure": "a calculated one from the Alexandria database"}, "values": {"magnetic_order": "antiferromagnetic", "kind_of_order_is_decided_in_this_method": true, "net_moment_μB_per_formula_unit": 0.0, "site_moments_μB": {"W": [1.48, -1.48], "F3": [0.04, -0.04]}, "with_spin_orbit": {"sizes_of_spin_moments_μB": {"W": 1.45}}, "without_it_on_the_same_k_points": {"sizes_of_spin_moments_μB": {"W": 1.48}}, "list_of_orders": [{"order": "the ground state's order (spins opposed in all of the W–W pairs at 4.05 Å and half at 5.83 Å)", "energy_meV_per_magnetic_atom": -5.0}, {"order": "spins opposed in all of the W–W pairs at 4.05 Å and none at 5.83 Å", "energy_meV_per_magnetic_atom": -4.7}, {"order": "spins opposed in all of the W–W pairs at 4.05 Å and all at 5.83 Å", "energy_meV_per_magnetic_atom": -4.7}, {"order": "spins opposed in half of the W–W pairs at 4.05 Å and none at 5.83 Å", "energy_meV_per_magnetic_atom": -2.3}, {"order": "parallel spins", "energy_meV_per_magnetic_atom": 0}]}, "ground_state": {"method": "r²SCAN+U", "program": "dft", "energy_above_hull_meV_per_atom": 26}, "notes_on_the_results": {"notes": ["By their coarse meshes of k-points, the list's energies can be several meV off.", "Spins are opposed in all of the W–W pairs at 4.05 Å and in half at 5.83 Å. The spins form alternating (1 1 −2) layers, 3.5 Å apart. The pairs that F bridges at over 140° are W–F–W at 4.05 Å (148°), all opposed.", "This is the lowest state found from nine collinear starts. The list's distances and energies, per W, are from rougher runs with fewer k-points, on the structure relaxed from parallel spins. With the full k-points, and relaxed only where that promised a gain, this state lies 5.0 meV per W below parallel spins. Relaxing this order promised next to no gain, so its structure is the one to which the parallel start relaxed. The list leaves out further states, from −2.0 up."]}}